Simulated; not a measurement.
{"material": "amorphous Ge₂₂Sb₂₀Te₄₈Se₁₀", "family": "selector and phase-change alloys", "design": {"base": "Te", "second": "Sb", "second_percent": 20, "third": "Ge", "third_percent": 22, "fourth": "Se", "fourth_percent": 10}, "nominal_atomic_percent": {"Ge": 22.0, "Sb": 20.0, "Se": 10.0, "Te": 48.0}, "method": "One cell of this glass, which learned potentials quenched from the melt and DFT then relaxed. One cell's values scatter about the glass's. The melts were cooled under a load, which was chosen to bring six trial glasses near their measured densities. So fast a quench leaves more disorder than a real glass has, and the composition may really crystallise or unmix. VASP then calculated the cells in r²SCAN+rVV10 at one k-point, without spin. A cell counts as relaxed if no force is over 0.15 eV/Å. A learned potential proposes how the ions follow a strain or a field, and directions in which it slides are pinned. That can leave one cell's modulus a fifth too high. The moduli are Voigt's averages, an upper bound. Neighbours are counted within 0.4 Å of the sum of their covalent radii but not across four-membered rings, and their means are over the atoms. The mean bond length averages each kind of bond's median. The formation energy is from the elements' crystals and molecules, whose runs had their own cutoff and k-meshes, with no correction. The electrons' responses are plain r²SCAN's. The spectrum is of independent electrons on a finer mesh, with the empty bands raised by HSE06's shift. Tauc's line is fitted where α is 100,000 to 400,000 per cm. The index is at 1550 nm, from that spectrum alone. The index leaves out the defects' absorption, below the Tauc gap or under 0.25 eV in r²SCAN. A nearly gapless cell's index can be a fifth from the others'.", "check_against_measurements": {"summary": "Against measurements on chalcogenide films and glasses, this method's mean error, and its root-mean-square error in a change, were: density 3% low and 4% (32 cases, and 1 with no value); Young's modulus 14% low and 20% (32 cases); index 7% high and 11% (18 cases); dielectric constant κ 4% high and 24% (8 cases, and 2 with no value); Tauc gap 22% low and 29% (27 cases). Over amorphous materials of all sorts, they were 1% high and 2% for 50 bond lengths, and 1% high and 13% for 53 coordination numbers. Between like materials the Tauc gap did no better than predicting no change. There were too few cases to judge dielectric constant κ. No formation energy or thermal conductivity was compared.", "properties": {"density": {"bar": "met", "least_change_taken_as_resolved": "10%"}, "Young's modulus": {"bar": "missed, with an error in a change of 20%, against a bar of 13% and 44% for predicting no change", "least_change_taken_as_resolved": "22%"}, "refractive index": {"bar": "missed, with an error in a change of 11%, against a bar of 3.5% and 22% for predicting no change", "least_change_taken_as_resolved": "13%"}, "mean bond length": {"bar": "missed, with an error in a change of 2.7% among films, against a bar of 2% and 22% for predicting no change", "least_change_taken_as_resolved": "4%"}, "mean coordination number": {"bar": "missed, with an error in a change of 13% (15% among films), against a bar of 10% and 69% for predicting no change", "least_change_taken_as_resolved": "17%"}}, "failed": {"Tauc gap, between like materials": "an error in a change of 29%, against a bar of 9% and 24% for predicting no change"}}, "doubts": ["Its gap in r²SCAN is under 0.25 eV on the spectrum's finer mesh, and defect levels often inflate such a cell's ε∞, which here is 16.2."], "atoms_in_the_cell": {"Ge": 22, "Sb": 20, "Se": 10, "Te": 48}, "density_g_per_cm3": 5.461, "youngs_modulus_gpa": 19.143, "mean_coordination": 2.74, "mean_bond_length_angstrom": 2.748, "formation_energy_ev_per_atom": 0.004, "static_dielectric_constant": 30.299, "refractive_index": 4.522, "tauc_gap_ev": 0.691, "bulk_modulus_gpa": 16.854, "shear_modulus_gpa": 7.303, "electronic_dielectric_constant": 16.235, "hse06_gap_between_levels_at_gamma_ev": 0.656, "failures": [], "structure_from_the_learned_potential": {"cubic_cell_side_angstrom": 14.719, "positions_angstrom": {"Ge": [[9.212, 7.101, 12.462], [8.426, 11.892, 1.405], [0.392, 9.79, 10.998], [6.72, 3.527, 8.329], [0.192, 10.651, 5.285], [8.768, 13.258, 12.557], [4.628, 4.75, 4.289], [9.245, 0.817, 8.719], [6.167, 12.677, 1.945], [13.36, 1.768, 13.567], [10.981, 7.156, 1.205], [14.715, 12.634, 12.632], [7.409, 4.544, 11.49], [8.723, 1.365, 5.607], [11.745, 9.139, 4.8], [0.41, 0.525, 9.756], [11.735, 13.789, 10.872], [1.425, 3.811, 11.608], [11.368, 10.507, 13.467], [5.125, 2.4, 6.695], [12.281, 3.572, 1.669], [2.926, 13.79, 2.236]], "Sb": [[4.914, 9.437, 0.779], [2.297, 6.304, 2.328], [9.268, 1.557, 1.944], [8.417, 9.843, 3.102], [1.598, 1.943, 6.284], [3.984, 6.08, 12.214], [13.996, 14.54, 3.405], [7.309, 7.082, 14.395], [12.495, 5.309, 6.901], [1.572, 6.189, 7.333], [7.586, 11.09, 7.184], [0.288, 10.51, 1.929], [11.286, 10.013, 10.587], [3.665, 9.506, 6.569], [0.018, 6.525, 13.606], [13.615, 2.614, 8.965], [4.664, 14.505, 12.732], [9.557, 7.661, 7.72], [5.61, 1.991, 1.485], [3.785, 11.942, 9.488]], "Se": [[1.633, 14.597, 4.446], [13.979, 10.269, 13.233], [6.418, 3.275, 4.712], [11.312, 7.567, 13.525], [12.938, 5.898, 1.793], [2.034, 10.929, 3.802], [14.124, 8.441, 4.773], [9.712, 4.992, 11.471], [2.705, 3.753, 3.403], [6.426, 4.724, 13.681]], "Te": [[0.401, 13.233, 0.974], [0.068, 4.916, 5.275], [9.562, 12.674, 9.991], [3.092, 1.196, 0.548], [2.117, 8.865, 0.457], [4.394, 12.17, 0.083], [4.337, 5.896, 6.569], [14.591, 2.482, 1.244], [5.263, 8.536, 12.513], [10.345, 13.615, 1.97], [12.519, 7.375, 10.546], [7.075, 2.094, 10.627], [13.502, 4.245, 12.264], [10.66, 2.827, 14.467], [8.292, 10.85, 13.745], [8.9, 12.064, 4.871], [11.517, 13.446, 13.443], [1.254, 10.547, 7.648], [4.368, 2.275, 11.343], [10.586, 14.436, 6.714], [8.869, 5.908, 1.908], [4.396, 9.132, 9.269], [2.488, 0.086, 8.274], [8.656, 8.931, 10.635], [13.527, 1.227, 6.518], [6.107, 13.028, 10.708], [5.527, 10.594, 3.446], [2.376, 11.356, 12.083], [7.061, 0.593, 14.157], [9.236, 3.426, 7.49], [2.299, 4.997, 14.459], [13.532, 7.705, 7.977], [13.896, 12.84, 9.737], [11.113, 2.633, 3.804], [5.134, 6.57, 2.442], [7.245, 8.436, 6.278], [10.675, 6.593, 5.11], [11.364, 9.614, 2.019], [6.772, 0.257, 7.162], [5.748, 14.712, 3.474], [1.962, 3.813, 8.864], [12.909, 12.176, 4.711], [1.268, 1.047, 12.184], [11.403, 1.632, 10.575], [6.259, 5.866, 9.568], [4.899, 12.089, 6.565], [1.459, 7.175, 11.216], [10.898, 10.134, 7.482]]}}, "structure_relaxed_by_dft": {"cubic_cell_side_angstrom": 14.932, "positions_angstrom": {"Ge": [[9.171, 7.366, 12.784], [8.614, 12.04, 1.421], [0.512, 10.005, 11.081], [6.848, 3.521, 8.495], [0.243, 10.639, 5.353], [9.221, 13.599, 13.051], [4.587, 4.89, 4.389], [9.438, 0.898, 8.922], [6.36, 13.037, 1.731], [13.581, 1.918, 13.689], [11.037, 7.208, 1.352], [14.853, 12.791, 12.779], [7.464, 4.631, 11.683], [9.015, 1.388, 5.711], [11.865, 9.199, 5.017], [0.445, 0.496, 9.737], [11.955, 14.11, 11.106], [1.571, 3.838, 11.709], [11.401, 10.519, 13.828], [5.169, 2.456, 6.855], [12.481, 3.668, 1.683], [3.072, 13.759, 2.109]], "Sb": [[5.249, 9.558, 1.022], [2.195, 6.487, 2.267], [9.443, 1.567, 1.666], [8.383, 10.074, 3.283], [1.523, 1.877, 6.074], [4.09, 6.149, 12.433], [14.322, 14.503, 3.343], [7.257, 7.273, 14.761], [12.692, 5.375, 7.094], [1.585, 6.299, 7.788], [8.024, 11.425, 7.282], [0.197, 10.37, 1.957], [11.481, 10.145, 11.055], [4.02, 9.671, 6.681], [0.105, 6.779, 13.678], [13.92, 2.672, 8.992], [4.707, 14.536, 12.811], [9.503, 7.767, 7.876], [5.365, 2.065, 1.329], [3.898, 12.179, 9.543]], "Se": [[1.727, 14.648, 4.413], [14.175, 10.445, 13.209], [6.358, 3.358, 4.838], [11.289, 7.853, 13.854], [13.083, 6.004, 1.787], [2.022, 10.71, 3.767], [14.232, 8.494, 4.905], [9.738, 5.24, 11.807], [2.756, 3.828, 3.395], [6.401, 4.861, 13.83]], "Te": [[0.506, 13.122, 0.991], [0.181, 5.079, 5.622], [9.744, 12.945, 10.45], [2.94, 0.981, 0.448], [1.957, 8.845, 0.353], [4.492, 12.179, 0.048], [4.245, 6.135, 6.686], [14.767, 2.541, 1.241], [5.29, 8.624, 12.863], [10.519, 13.871, 1.913], [12.657, 7.49, 10.997], [7.263, 2.131, 10.834], [13.866, 4.317, 12.249], [10.999, 2.94, 14.532], [8.536, 11.08, 13.904], [9.074, 12.363, 4.831], [11.95, 13.75, 13.681], [1.412, 10.466, 7.656], [4.428, 2.007, 11.27], [10.671, 14.536, 6.935], [8.944, 5.858, 1.908], [4.498, 9.369, 9.455], [2.341, 14.844, 8.087], [8.838, 9.095, 10.781], [13.682, 1.377, 6.469], [6.224, 13.131, 10.847], [5.631, 11.081, 3.476], [2.396, 11.631, 12.189], [6.968, 0.495, 14.395], [9.393, 3.439, 7.621], [2.304, 5.126, 14.671], [13.613, 7.721, 8.356], [14.054, 13.115, 9.87], [11.061, 2.684, 3.702], [5.026, 6.866, 2.617], [7.316, 8.823, 6.358], [10.854, 6.657, 5.256], [11.388, 9.596, 2.308], [6.893, 0.393, 7.097], [5.807, 0.118, 3.332], [1.969, 3.687, 8.95], [13.226, 12.288, 4.824], [1.46, 1.078, 12.102], [11.629, 1.723, 10.656], [6.298, 5.897, 9.719], [5.098, 12.307, 6.722], [1.61, 7.392, 11.34], [10.81, 10.212, 7.711]]}}, "run_times": ["melt and quench on a learned NEP in LAMMPS, and an anneal on PET-MAD-S 1.6, 6 runs (100 atoms): 1,093 to 1,481 s each on 4 vCPUs (AMD EPYC).", "r²SCAN+rVV10 relaxation in VASP, 6 runs (100 atoms): 338 to 1,793 s each on 16 vCPUs (AMD EPYC, Intel Xeon).", "r²SCAN response to a field in VASP, 3 runs (100 atoms): 1,926 to 4,438 s each on 16 vCPUs (AMD EPYC, Intel Xeon).", "r²SCAN+rVV10 force constants in VASP, 3 runs (100 atoms): 578 to 994 s each on 16 vCPUs (AMD EPYC, Intel Xeon).", "r²SCAN+rVV10 elastic constants in VASP, 6 runs (100 atoms): 1,130 to 1,704 s each on 16 vCPUs (AMD EPYC, Intel Xeon).", "HSE06 levels in VASP, 4 runs (100 atoms): 217 to 339 s each on 16 vCPUs (AMD EPYC, Intel Xeon).", "r²SCAN optical spectrum in VASP, 4 runs (100 atoms): 605 to 913 s each on 16 vCPUs (AMD EPYC, Intel Xeon).", "r²SCAN response to a field in VASP, with no result: 8,689 s on 16 vCPUs (Intel Xeon)."]}